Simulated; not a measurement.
{"formula": "BiB2O4F", "space_group": "P3_2", "property": "point defect", "of": {"defect": "Cl on O's site", "site": ["O", "3a", 0.149, 0.5914, 0.3149]}, "method": {"name": "r²SCAN supercell at one k-point, searched from several starting structures in PBEsol, corrected for its size, and set against HSE06's band edges", "program": "VASP 6.6.1, with our DFT code for the band edges and the permittivity, and pydefect 0.10.1 for the correction", "known_error": "Twenty donors' levels were 0.15 eV from measured ones on average, but the seven deeper than 0.1 eV were 0.4 off and the worst 1.4; formation energies were 0.5 eV off for Schottky and Frenkel pairs, nearly all in halides, and a like calculation of neutral oxygen vacancies was 0.8 eV off."}, "notes": ["The band edges are HSE06's, by our DFT code, 6.0 eV apart. Aligned by the mean electrostatic potential, HSE06's valence-band top lies 0.77 eV below r²SCAN's, and its conduction-band bottom 0.26 eV above r²SCAN's, whose gap is 4.92 eV with the supercell's settings. These values leave out spin–orbit coupling, which narrows the ground state's gap by 0.91 eV. Unless it is said below, a deep level stays put while those edges move, so its depth changes by that edge's shift.", "Only the nearest neighbours are listed, so longer bonds may be left out.", "The remaining notes are on the crystal's structure and ground state.", "With spin–orbit coupling a gap in r²SCAN is usually too narrow, so it needn't be nearer the real one than the gap without."], "caution": "Some of these results are doubtful; see the notes after them.", "values": {"stable_charges": null, "transition_levels": null, "formation_energy_with_fermi_level_at_valence_band_top_eV": null, "formation_energy_with_fermi_level_in_mid_gap_eV": null}, "structure": {"cell": {"a": 6.722, "c": 6.47}, "sites": [["Bi", "3a", 0.0393, 0.4331, 0], ["B", "3a", 0.017, 0.3965, 0.4506], ["B", "3a", 0.0237, 0.9035, 0.0018], ["O", "3a", 0.0375, 0.0946, 0.886], ["O", "3a", 0.149, 0.5914, 0.3149], ["O", "3a", 0.1529, 0.3528, 0.6007], ["O", "3a", 0.3108, 0.1089, 0.6404], ["F", "3a", 0.5763, 0.1445, 0.9025]], "relaxed_in": "r²SCAN", "starting_structure": "a measured one from the Crystallography Open Database"}, "ground_state": {"method": "r²SCAN", "program": "our DFT code", "energy_above_hull_meV_per_atom": 0, "magnetic_order": "none"}, "notes_on_the_results": {"notes": ["Charges from +1 to −1 were calculated, in a supercell of 72 atoms whose images lie 9.3 Å apart. There, at one mean-value k-point, away from Γ, VASP relaxed twelve defect structures with PBEsol, and then, with r²SCAN, the best at each charge that the defect held. A relaxation stops, often at its first step in the second functional, once it is predicted to gain under 4 meV more in the first or 8 meV in the second, and that gain is counted. One that runs out of steps may have up to 50 meV left. The size correction (after Kumagai and Oba) uses a static permittivity of 12.3 to 14.9 by axis. Of three sites it is on the one that is lowest at a charge of +1, by 0.77 and 1.03 eV in PBEsol. Its other charges were started only there, and on another site its levels may differ. Of the four sites that O has, only three were calculated.", "The defect's levels aren't settled, since at a charge of −1 the whole cell rearranged. Started from the same rearrangement, the perfect supercell gains nothing that matters in PBEsol, so the rearrangement is the defect's own, and reaches too far for this cell.", "The study goes on without counting those runs of the defect, so none of the numbers below is settled. As the Fermi level rises through the gap, the defect's charge goes from +1 to 0, then −1. (+1/0) lies 4.55 eV above the valence-band top and 1.40 eV below the conduction-band bottom. (0/−1) lies 5.76 eV above the valence-band top and 0.19 eV below the conduction-band bottom. A missing state could only deepen the donor level.", "At a charge of +1, it has 1 B at 1.88 Å and 1 Bi at 2.68 Å, where O had 1 B at 1.45 Å and 2 Bi at 2.19 to 2.25 Å (of which 1 Bi is now 2.86 Å away), and lies 0.8 Å off the site, and one F atom has moved 0.8 Å away from the defect's site. At a charge of 0, with one unpaired electron and 78% of the atoms' spin on one Bi, it has 1 B at 1.91 Å and 1 Bi at 2.68 Å, where O had 1 B at 1.45 Å and 2 Bi at 2.19 to 2.25 Å (of which 1 Bi is now 2.99 Å away), and lies 0.9 Å off the site, and one F atom has moved 0.7 Å away from the defect's site. At a charge of −1, it has 1 B at 1.95 Å and 1 Bi at 2.60 Å, where O had 1 B at 1.45 Å and 2 Bi at 2.19 to 2.25 Å (of which 1 Bi is now 2.89 Å away), and lies 0.4 Å off the site.", "Formation energy, not settled: 1.80 eV with the Fermi level in mid-gap (−1.18 eV at the valence-band top and 3.19 eV at the conduction-band bottom), under the conditions of growth that favour the defect most, with chemical potentials, counted from the elements at 0 K, of −1.53 eV for Cl and −2.76 eV for O, in equilibrium with elemental Bi, solid BiF₃ from the Materials Project, solid B₂O₃ from the Materials Project and solid BiCl₃ from our own calculations. Where the energy is below zero, the defect would form until it had moved the Fermi level.", "At a charge of 0 the defect can capture a hole from the valence-band top, which frees 4.55 eV. Its luminescence isn't settled, since its levels aren't, so these numbers are only for information. The atoms then move, by 5.5 amu^½ Å in mass-weighted distance, and give 1.24 eV to phonons, so the emission peaks at 3.31 eV. Of that relaxation, 0.39 eV is the correction for the cell's size, mostly for the ions' polarisation beyond it. The motion and its forces are only those within the cell. By the forces that set off that motion, the phonons' mean energy is 54 meV, and so the Huang–Rhys factor is 23. That makes the band 0.61 eV wide at half its height in the cold, and 0.69 eV at 300 K. The two states' parabolas cross 2.2 eV up, which is the classical barrier to capture without light. Any error in HSE06's gap passes into these energies.", "At a charge of −1 at least one starting structure didn't settle, or rearranged the whole cell, and is left out.", "These further numbers aren't settled. Another state at a charge of −1 isn't counted, since the whole cell rearranged. If it is counted, then by r²SCAN's own states, at +1, 0 and −1, (0/−1) lies 1.09 eV below the conduction-band bottom.", "The remaining notes are on the crystal's structure and ground state.", "Without spin–orbit coupling, a wide gap in r²SCAN of an oxide of Bi is typically within about 10% of the measured edge of absorption."]}, "run_times": {"this_property": ["Our DFT code, r²SCAN single point (24 atoms, 4×4×4 k-mesh): 18 s on 4 vCPUs (AMD EPYC).", "Our DFT code, HSE06 single point with band energies (24 atoms, 3×3×3 k-mesh, bands at 4 k-points): 93 s on 16 vCPUs (AMD EPYC).", "Our DFT code, r²SCAN single point with band energies (24 atoms, 96 k-points, bands at 4 k-points): 23 s on 4 vCPUs (AMD EPYC).", "Our DFT code, r²SCAN DFPT Γ-point phonons, permittivity and Born charges with their ground state (24 atoms, 4×4×4 k-mesh, further k-points of its own for the field's response): 48 s on 16 vCPUs (AMD EPYC).", "pydefect, finite-size charge corrections, 14 runs: 2 to 3 s each on 4 vCPUs (AMD EPYC), summing to 30 s.", "Its runs, timed or not, include those on the perfect crystal, and any on an element, but not those behind its hull of competing phases."]}}